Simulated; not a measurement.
{"formula": "C15H23NO5", "space_group": "P1", "property": "effective masses", "method": {"name": "r²SCAN+rVV10 without spin–orbit coupling or phonons, as the bare bands' conductivity masses, averaged over each edge's carriers at 300 K", "program": "The DFT code and BoltzTraP2 26.3.1", "known_error": "We have no test on crystals of molecules or on bands as narrow as its electrons', whose masses depend strongly on the functional, and whose real carriers often hop as small polarons."}, "notes": ["A carrier's mass is the harmonic mean over directions.", "The distance to the next band is the least at one k-point, among the states within 0.1 eV of the edge.", "Values are capped at 50 mₑ. A heavier mass is only rough, and the interpolation's noise can make it far too light.", "Coordinates of k are in the reciprocal axes of the conventional cell.", "The remaining notes are on the crystal's structure and ground state.", "In a crystal of molecules, the gap in r²SCAN+rVV10 was typically 35 to 45% narrower than by G₀W₀ in our tests."], "structure": {"cell": {"a": 6.082, "b": 7.807, "c": 8.508, "alpha": 70.68, "beta": 71.23, "gamma": 82.26}, "sites": [["C", "1a", 0, 0, 0], ["C", "1a", 0.0043, 0.8145, 0.1417], ["C", "1a", 0.0114, 0.3991, 0.4455], ["C", "1a", 0.0626, 0.139, 0.0687], ["C", "1a", 0.1446, 0.9147, 0.4073], ["C", "1a", 0.1829, 0.0043, 0.8274], ["C", "1a", 0.2361, 0.4471, 0.3839], ["C", "1a", 0.3956, 0.4136, 0.2321], ["C", "1a", 0.4517, 0.4865, 0.7378], ["C", "1a", 0.608, 0.4855, 0.1463], ["C", "1a", 0.7162, 0.9672, 0.5248], ["C", "1a", 0.7582, 0.0453, 0.9761], ["C", "1a", 0.8493, 0.4518, 0.591], ["C", "1a", 0.9139, 0.9597, 0.365], ["C", "1a", 0.9287, 0.6638, 0.0974], ["H", "1a", 0.0427, 0.2769, 0.9855], ["H", "1a", 0.1292, 0.7888, 0.5153], ["H", "1a", 0.143, 0.9112, 0.7697], ["H", "1a", 0.1845, 0.7793, 0.1439], ["H", "1a", 0.1814, 0.0245, 0.447], ["H", "1a", 0.1907, 0.1416, 0.7357], ["H", "1a", 0.2452, 0.1164, 0.0683], ["H", "1a", 0.2906, 0.9002, 0.297], ["H", "1a", 0.2933, 0.5207, 0.4513], ["H", "1a", 0.285, 0.4657, 0.7267], ["H", "1a", 0.355, 0.9656, 0.845], ["H", "1a", 0.3376, 0.3304, 0.1741], ["H", "1a", 0.4682, 0.4057, 0.8653], ["H", "1a", 0.4675, 0.629, 0.7214], ["H", "1a", 0.5524, 0.9911, 0.4931], ["H", "1a", 0.6256, 0.6466, 0.2949], ["H", "1a", 0.628, 0.0449, 0.0995], ["H", "1a", 0.7154, 0.4569, 0.0281], ["H", "1a", 0.7127, 0.8395, 0.6289], ["H", "1a", 0.7105, 0.9482, 0.9257], ["H", "1a", 0.7397, 0.078, 0.5685], ["H", "1a", 0.7559, 0.1803, 0.8828], ["H", "1a", 0.9433, 0.331, 0.3795], ["O", "1a", 0.0545, 0.6059, 0.9811], ["O", "1a", 0.6268, 0.4309, 0.6019], ["O", "1a", 0.8571, 0.8225, 0.3073], ["O", "1a", 0.8988, 0.5086, 0.6925], ["O", "1a", 0.9137, 0.1317, 0.2382], ["N", "1a", 0.7067, 0.6049, 0.1891]], "relaxed_in": "r²SCAN+rVV10", "starting_structure": "a measured one from the Crystallography Open Database"}, "values": {"electron_mass_mₑ": 4.7, "electron_masses_by_direction_mₑ": {"along a": 1.7, "at 8° from b": 27, "at 2° from the normal to the ab plane": "over 50"}, "electron_density_of_states_mass_mₑ": 7.2, "effective_density_of_conduction_states_at_300_K_per_cm3": 4.9e+20, "conduction_bottom_at": "zone-boundary point k = (0, 0.5, 0.5)", "distance_to_the_next_conduction_band_eV": 1.73, "hole_mass_mₑ": 2.9, "hole_masses_by_direction_mₑ": {"along a": 0.99, "at 7° from the normal to the ab plane": 34, "at 10° from b": "over 50"}, "hole_density_of_states_mass_mₑ": 5.9, "effective_density_of_valence_states_at_300_K_per_cm3": 3.6e+20, "valence_top_at": "zone-boundary point k = (0, 0, 0.5)", "distance_to_the_next_valence_band_eV": 0.8}, "ground_state": {"method": "r²SCAN+rVV10", "program": "dft", "energy_above_hull_meV_per_atom": 168, "magnetic_order": "none"}, "notes_on_the_results": {"notes": ["Electrons, whose edge lies at the zone-boundary point k = (0, 0.5, 0.5): 1.67 mₑ along a, 27.2 at 8° from b and 200 at 2° from the normal to the ab plane, with a harmonic mean of 4.69. Their density-of-states mass, with all bands and valleys, is 7.24 mₑ. At the edge's own wavevector, the next band lies 1.80 eV higher. Among the states within 0.1 eV of the edge, that vertical distance falls to about 1.73 eV.", "Holes, whose edge lies at the zone-boundary point k = (0, 0, 0.5): 0.99 mₑ along a, 34.1 at 7° from the normal to the ab plane and 110 at 10° from b, with a harmonic mean of 2.86. Their density-of-states mass, with all bands and valleys, is 5.90 mₑ. At the edge's own wavevector, the next band lies 0.89 eV lower. Among the states within 0.1 eV of the edge, that vertical distance falls to about 0.80 eV.", "The remaining notes are on the crystal's structure and ground state.", "Its volume ends 6% smaller than in the measured structure from which it began. The calculation leaves out thermal and zero-point expansion."]}, "run_times": {"this_property": ["r²SCAN+rVV10 single point with band energies, 5 runs (44 atoms, 36 k-points): from 16 s (bands at 98 k-points) to 33 s (bands at 320 k-points) on 16 vCPUs, summing to 2.2 min.", "BoltzTraP2, band interpolation and Boltzmann transport (44 atoms, 2 bands, 431 irreducible k-points): 5 s on 4 vCPUs (AMD EPYC).", "Together these used 36 vCPU-minutes."]}}